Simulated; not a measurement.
{"formula": "Sr2YCu2NbO8", "space_group": "P4/mmm", "property": "orbital make-up of the electronic states", "method": {"name": "r²SCAN, with Löwdin's projections of the states", "program": "our DFT code", "known_error": "In our tests on 61 crystals, our DFT code and VASP agreed within 0.05 eV on a centre and 1 point on a share nine times in ten, but another choice of orbitals often changes a share by 10 to 60% of itself, and typically moves a centre by 0.1 eV, or by 0.3 for an early metal's d and 0.7 for a metal's p."}, "notes": ["Our DFT code projects the states on free atoms' orbitals, made orthogonal by Löwdin's method, and our own script averages over energy, so counts and shares are approximate.", "A shell's centre is the mean energy of the middle 80% of its filled states, over all its element's atoms, and its marks are the means around their 10% and 90% points. Its count includes its share of the bonds, so a formally empty shell has one too.", "What a shell has below the lowest energy that is counted, as in the 2s bands of N, O and F, is left out, so its count can be short.", "Energies are from the valence-band top, and states are counted down to −12 eV. A shell may have gaps between its marks, so its centre is a mean and needn't be a level. Weight in a distant band can pull a mark far out, and the centre too.", "The shares of the highest filled and the lowest empty state are means over any states that are degenerate with them. Those within 0.3 eV can differ, since a flatter band nearby can outweigh that state.", "The rest of the states lies in shells that aren't named, such as most elements' outer s, or in no orbital, as between the atoms. Most metals' empty p shells aren't projected on, so their neighbours' counts and shares take in part of that weight.", "The empty d shell of Sr is projected on for the shares, and not for the counts.", "The d shells of Sr and Y are wide enough to take in part of the neighbours' states, so their weight in the filled states can be too high.", "The remaining notes are on the crystal's structure and ground state.", "r²SCAN can choose the wrong magnetic order, or give one to a crystal that really has none."], "caution": "The crystal's structure or ground state is in some doubt; see the notes after the results.", "structure": {"cell": {"a": 3.891, "c": 11.519}, "sites": [["Sr", "2g", 0, 0, 0.299], ["Y", "1a", 0, 0, 0], ["Cu", "2h", 0.5, 0.5, 0.1369], ["Nb", "1d", 0.5, 0.5, 0.5], ["O", "2e", 0, 0.5, 0.5], ["O", "2h", 0.5, 0.5, 0.3296], ["O", "4i", 0, 0.5, 0.1248]], "relaxed_in": "r²SCAN", "starting_structure": "a calculated one from the Open Quantum Materials Database"}, "values": {"filled_shells": {"Y 4d": {"electrons_per_atom": 1.2, "centre_eV": -3.67, "lower_mark_eV": -5.7, "upper_mark_eV": -1.6}, "Cu 3d": {"electrons_per_atom": 9.2, "centre_eV": -2.45, "lower_mark_eV": -4.9, "upper_mark_eV": -0.8}, "Nb 4d": {"electrons_per_atom": 2.5, "centre_eV": -5.17, "lower_mark_eV": -6.7, "upper_mark_eV": -3.2}, "O 2p": {"electrons_per_atom": 5.1, "centre_eV": -3.34, "lower_mark_eV": -5.6, "upper_mark_eV": -1.3}}, "shares_within_0.3_eV_of_the_valence_band_top_percent": {"O 2p": 49, "Cu 3d": 44, "the rest": 5}, "shares_within_0.3_eV_of_the_conduction_band_bottom_percent": {"Cu 3d": 63, "O 2p": 23, "Nb 4d": 1, "Y 4d": 1, "the rest": 12}, "shares_of_the_highest_filled_state_percent": {"O 2p": 58, "Cu 3d": 38, "the rest": 4}, "shares_of_the_lowest_empty_state_percent": {"Cu 3d": 66, "O 2p": 18, "Y 4d": 1, "the rest": 15}}, "ground_state": {"method": "r²SCAN", "program": "our DFT code", "energy_above_hull_meV_per_atom": 43, "magnetic_order": "antiferromagnetic"}, "notes_on_the_results": {"notes": ["The remaining notes are on the crystal's structure and ground state.", "Without a U, the gap in r²SCAN of a compound with moments on an open d shell can be several times too narrow."]}, "run_times": {"this_property": ["Our DFT code, r²SCAN single point with density of states, 2 runs (28 atoms, 108 k-points, 500-point k-mesh for the density of states, spin-polarised): 56 s each on 16 vCPUs (AMD EPYC).", "Of these, the runs added for the analysis of the shells used 15 vCPU-minutes.", "Of these, the runs added for the analysis of the band edges used 15 vCPU-minutes."]}}